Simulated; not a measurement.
{"formula": "NaBa4Sb3O12", "space_group": "Im-3m", "property": "relaxed structure and formation energy", "method": {"name": "r²SCAN", "program": "dft", "known_error": "On oxides and halides in our tests, it missed measured formation enthalpies by 0.07 eV per atom and volumes by 1% on average. Its competing phases and elements may have used any of our builds. Put on one zero, their energies agreed within 0.13 meV per atom in nine of ten, but about one magnetic run in fifty ended in another state."}, "notes": ["A learned potential took the relaxation's first steps, and DFT finished it. No distortion of lower symmetry was looked for, except any that an order of spins or orbitals brings, so the crystal may be unstable against one.", "The values with spin–orbit coupling rest on a further run, with no atom moved. All the others leave it out.", "The hull is built from a list of measured and predicted phases of these elements, in the same method. Most of those were relaxed by a learned potential and then loosely by DFT, which in a few left the potential's cell as it was.", "A label such as O1 counts that element's sites, in the structure's order.", "The formation energy is relative to bcc Na, bcc Ba, rhombohedral Sb and O₂ molecules.", "Our list of phases has no other structure of this formula, so none was compared.", "The gap in r²SCAN is typically 20 to 30% too narrow, by our tests."], "caution": "Some of these results are doubtful; see the notes after them.", "values": {"formation_energy_eV_per_atom": -2.37, "energy_above_hull_meV_per_atom": 0, "cohesive_energy_eV_per_atom": 4.92, "band_gap_eV": 2.56, "density_g_per_cm3": 6.56, "volume_Å3_per_atom": 14.3, "magnetic_order": "none", "formation_energy_with_spin_orbit_eV_per_atom": -2.364, "band_gap_with_spin_orbit_eV": 2.56, "dimensions_of_bonding": 3, "is_polar": false, "nearest_neighbours_Å": {"Sb–O": 1.89, "Na–O": 2.26, "Ba–O": 2.93}, "neighbours": {"Na": "6 O at 2.26 Å [NaO₆ octahedron]", "Ba": "12 O (6 at 2.93 and 6 at 2.94 Å) [BaO₁₂ cuboctahedron]", "Sb": "6 O (2 at 1.89 and 4 at 2.08 Å) [SbO₆ octahedron]", "O1": "2 Sb at 2.08 Å (180° apart) and 4 Ba at 2.93 Å", "O2": "1 Sb at 1.89 Å, 1 Na at 2.26 Å and 4 Ba at 2.94 Å"}, "shortest_distances_of_other_pairs_Å": {"Na–Ba": 3.59, "Ba–Sb": 3.59}, "lowest_mixture_of_other_formulas": [{"formula": "NaBa3SbO6", "space_group": "R-3c", "share_of_atoms": 0.55, "formation_energy_eV_per_atom": -2.521, "structure_is_from": "the Materials Project"}, {"formula": "BaSb2O6", "space_group": "P-31m", "share_of_atoms": 0.45, "formation_energy_eV_per_atom": -2.075, "structure_is_from": "the Materials Project"}], "energy_above_that_mixture_meV_per_atom": -49}, "measured": ["Measured at 298 K: a = 8.279 Å (Reis and Jacobson, Acta Crystallographica C, 1993; COD 2001366). The relaxed volume is 0.8% larger. In the measured cell, the relaxed fractional coordinates put every atom within 0.01 Å of its measured place.", "Measured: density 6.65 g/cm³ (cubic).", "Measured: volume 14.18 Å³/atom (298 K, diffraction)."], "structure": {"cell": {"a": 8.3}, "sites": [["Na", "2a", 0, 0, 0], ["Ba", "8c", 0.25, 0.25, 0.25], ["Sb", "6b", 0, 0.5, 0.5], ["O", "12d", 0.25, 0, 0.5], ["O", "12e", 0.2724, 0, 0]], "relaxed_in": "r²SCAN", "before_relaxation": {"source": "a measured one from the Crystallography Open Database", "space_group": "Im-3m", "cell": {"a": 8.279}, "sites": [["Na", "2a", 0, 0, 0], ["Ba", "8c", 0.25, 0.25, 0.25], ["Sb", "6b", 0, 0.5, 0.5], ["O", "12d", 0.25, 0, 0.5], ["O", "12e", 0.2714, 0, 0]]}}, "notes_on_the_results": {"notes": ["Through its 6 O, Na shares faces with 8 Ba, and corners with 6 Sb. Through its 12 O, Ba shares faces with 2 Na, 6 Ba and 6 Sb, and corners with 12 Ba. Through its 6 O, Sb shares faces with 8 Ba, and corners with 2 Na and 4 Sb (Sb–O–Sb 180°).", "The relaxed crystal is itself among the listed phases, one from the Materials Project, and the Materials Project or the COD lists a sample in its space group.", "No moments survive from a start with parallel spins.", "Whether the band gap is direct is left open, since the calculated cell is nearly 4 copies of a smaller one, whose bands it folds together."]}, "run_times": {"relaxation_and_ground_state": ["r²SCAN single point, 3 runs (20 atoms): from 8 s (3×3×3 k-mesh) to 15 s (6×6×6 k-mesh) on 4 vCPUs (AMD EPYC), summing to 36 s.", "r²SCAN relaxation (20 atoms, 32 k-points, 5 steps): 15 s on 4 vCPUs (AMD EPYC).", "r²SCAN single point with band energies, 2 runs (20 atoms, 32 k-points): 11 s (bands at 4 k-points) and 13 s (bands at 19 k-points) on 4 vCPUs (AMD EPYC).", "r²SCAN+SOC single point with band energies (20 atoms, 3×3×3 k-mesh, bands at 6 k-points): 9 s on 16 vCPUs (AMD EPYC).", "Together these used 7.4 vCPU-minutes."]}}